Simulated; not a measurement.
{"material": "amorphous Ca₂Nb₂O₇ on Si", "family": "amorphous insulators on silicon, germanium and other cubic channels", "design": {"channel": "Si", "host": "Ca", "guest": "Nb", "share": 0.5, "nitrogen": 0}, "what": "one periodic stack of amorphous Ca₂Nb₂O₇ and Si(001), with two interfaces", "formula": "Ca20Nb20O86Si88", "method": "A stack is periodic, with two abrupt interfaces on Si(001), and has no native oxide, interlayer, hydrogen or fixed charge. The insulator has just enough extra anions to take the electrons of the faces' cut bonds. The insulator was melted and quenched between the faces by the learned potential PET-MAD, with every mass set to 25 u, under restraints that keep the channel whole, its back bonds free of anions, the anions apart and the film unpolarised. Then r²SCAN relaxed it for up to about eight steps at one k-point, with the channel's inner planes held, and lined up the two sides by the potentials at their atoms. The insulator's edges are medians over 6 cells of the glass alone, which PET-MAD quenched and r²SCAN relaxed. They are from PBE0 with 1/ε∞ of exact exchange, in one snapshot of PET-MAD's zero-point and 300 K vibrations. The channel's edges are HSE06's at r²SCAN's lattice, with the valence edge raised as spin–orbit coupling raises r²SCAN's. The code is our DFT code, but for the channel's lattice and spin–orbit shift and the glass's ε∞, which are VASP's.", "check_against_measurements": {"summary": "This method failed its check, against internal photoemission from one group on 12 channels and photoemission from seven groups on silicon. Between channels, a change in the insulator's conduction edge over the channel's valence edge was 0.68 eV off (root mean square), where 0.5 was allowed and predicting no change gives 0.70. A change of insulator was 0.69 eV off for electrons, against 0.64, and 0.87 for holes, against 0.92. Without silica, both were about twice as far off as predicting no change. Against internal photoemission, the conduction edges of insulators other than silica lay 0.5 eV too low on silicon, on average, and 0.5 eV too high on germanium. Barriers for holes were 0.7 eV too high on average, and Al₂O₃'s and HfO₂'s on silicon 0.9 to 2.3 eV too high. Nine of the alloy channels weren't compared, SiGe among them. The channel's gap, which the barrier for electrons subtracts, is unchecked, as are the density, the permittivity and the bonds.", "properties": {}}, "caveats": ["The potential feels no long-range field, and it sets where the ions near the interface end up, and so the interface's dipole. Melting eight pairs again in r²SCAN moved their mean barriers by up to 0.7 eV, and the standard errors leave that out.", "A stack has a gap if r²SCAN gives it over 0.3 eV at its one k-point. The others are averaged in, and the mean is unsound if they are the majority.", "By our own rule, a cell is partly crystallised if its cations' strongest Bragg peak is over half a perfect crystal's. Glassy ones have 0.15 to 0.4 of it, and some lie between.", "The hybrid's gaps of these glasses can miss those of real films by about 2 eV either way. Silica's is 9.9 eV against a measured 8.9 (Afanas'ev and Stesmans, 2000)."], "this_stack": {"electron_barrier_ev": 1.37, "hole_barrier_ev": 3.515, "r2scan_gap_at_one_k_point_ev": 0.865}, "mean_of_all_stacks": {"electron_barrier_ev": 1.022, "hole_barrier_ev": 3.863, "percent_with_a_gap": 80.0}, "partly_crystallised": false, "strongest_bragg_peak_of_the_cations": 0.191, "mean_atom_of_the_channel_faces": {"bonds_to_insulator_anions": 2.0, "bonds_to_insulator_cations": 0.0, "bonds_along_the_face": 0.0, "share_with_under_four_bonds": 0.0}, "largest_force_left_ev_angstrom": 0.573, "quench_ps": 14.4, "structure_from_learned_potential": {"lattice_angstrom": [[10.88, 0.0, 0.0], [0.0, 10.88, 0.0], [0.0, 0.0, 32.099]], "sites_fractional": [["Si", 0.0269, 0.0076, 0.4258], ["Si", 0.2231, 0.2305, 0.435], ["Si", 0.0096, 0.525, 0.4251], ["Si", 0.2269, 0.726, 0.4195], ["Si", 0.5185, 0.0081, 0.4306], ["Si", 0.73, 0.225, 0.4243], ["Si", 0.5103, 0.5112, 0.4144], ["Si", 0.7064, 0.724, 0.4228], ["Si", 0.1207, 0.3715, 0.3873], ["Si", 0.3719, 0.1257, 0.3897], ["Si", 0.1275, 0.8758, 0.3794], ["Si", 0.3671, 0.6212, 0.3768], ["Si", 0.6304, 0.3687, 0.3794], ["Si", 0.8777, 0.117, 0.3843], ["Si", 0.6142, 0.8739, 0.3813], ["Si", 0.8672, 0.6276, 0.3819], ["Si", 0.9977, 0.2489, 0.3415], ["Si", 0.2556, 0.0043, 0.3406], ["Si", 0.9961, 0.7509, 0.3391], ["Si", 0.2415, 0.4903, 0.3392], ["Si", 0.4945, 0.2455, 0.341], ["Si", 0.7496, 0.9967, 0.3403], ["Si", 0.495, 0.7501, 0.3377], ["Si", 0.7514, 0.4985, 0.3383], ["Si", 0.125, 0.125, 0.2966], ["Si", 0.375, 0.375, 0.2966], ["Si", 0.125, 0.625, 0.2966], ["Si", 0.375, 0.875, 0.2966], ["Si", 0.625, 0.125, 0.2966], ["Si", 0.875, 0.375, 0.2966], ["Si", 0.625, 0.625, 0.2966], ["Si", 0.875, 0.875, 0.2966], ["Si", 0.0, 0.0, 0.2542], ["Si", 0.25, 0.25, 0.2542], ["Si", 0.0, 0.5, 0.2542], ["Si", 0.25, 0.75, 0.2542], ["Si", 0.5, 0.0, 0.2542], ["Si", 0.75, 0.25, 0.2542], ["Si", 0.5, 0.5, 0.2542], ["Si", 0.75, 0.75, 0.2542], ["Si", 0.125, 0.375, 0.2118], ["Si", 0.375, 0.125, 0.2118], ["Si", 0.125, 0.875, 0.2118], ["Si", 0.375, 0.625, 0.2118], ["Si", 0.625, 0.375, 0.2118], ["Si", 0.875, 0.125, 0.2118], ["Si", 0.625, 0.875, 0.2118], ["Si", 0.875, 0.625, 0.2118], ["Si", 0.0, 0.25, 0.1695], ["Si", 0.25, 0.0, 0.1695], ["Si", 0.0, 0.75, 0.1695], ["Si", 0.25, 0.5, 0.1695], ["Si", 0.5, 0.25, 0.1695], ["Si", 0.75, 0.0, 0.1695], ["Si", 0.5, 0.75, 0.1695], ["Si", 0.75, 0.5, 0.1695], ["Si", 0.125, 0.125, 0.1271], ["Si", 0.375, 0.375, 0.1271], ["Si", 0.125, 0.625, 0.1271], ["Si", 0.375, 0.875, 0.1271], ["Si", 0.625, 0.125, 0.1271], ["Si", 0.875, 0.375, 0.1271], ["Si", 0.625, 0.625, 0.1271], ["Si", 0.875, 0.875, 0.1271], ["Si", 0.9985, 0.0015, 0.0838], ["Si", 0.2515, 0.2486, 0.0836], ["Si", 0.0025, 0.4984, 0.0852], ["Si", 0.2483, 0.7542, 0.0867], ["Si", 0.506, 0.9958, 0.0829], ["Si", 0.7452, 0.2551, 0.084], ["Si", 0.5019, 0.5, 0.0839], ["Si", 0.7517, 0.7519, 0.0819], ["Si", 0.1246, 0.3729, 0.0415], ["Si", 0.3807, 0.1247, 0.0418], ["Si", 0.1316, 0.8802, 0.0427], ["Si", 0.3777, 0.6349, 0.046], ["Si", 0.6275, 0.384, 0.0379], ["Si", 0.8693, 0.1271, 0.0427], ["Si", 0.6321, 0.8759, 0.0354], ["Si", 0.8878, 0.629, 0.042], ["Si", 0.9743, 0.2678, 0.0009], ["Si", 0.2754, 0.9823, 0.9993], ["Si", 0.0358, 0.7349, 0.9996], ["Si", 0.2372, 0.525, 0.0062], ["Si", 0.5192, 0.2324, 0.9982], ["Si", 0.7356, 0.0328, 0.9934], ["Si", 0.4785, 0.7663, 0.9971], ["Si", 0.7826, 0.4931, 0.9982], ["Ca", 0.8575, 0.2474, 0.6917], ["Ca", 0.599, 0.5772, 0.9113], ["O", 0.8326, 0.685, 0.5455], ["O", 0.4364, 0.437, 0.4506], ["O", 0.8101, 0.7359, 0.7922], ["O", 0.4807, 0.8491, 0.7936], ["O", 0.3631, 0.7595, 0.5515], ["O", 0.3735, 0.7568, 0.6438], ["O", 0.622, 0.1296, 0.9844], ["O", 0.2669, 0.4617, 0.7971], ["Nb", 0.2192, 0.1675, 0.8374], ["Nb", 0.6338, 0.3529, 0.7686], ["O", 0.8067, 0.0914, 0.6451], ["Nb", 0.342, 0.3639, 0.9184], ["O", 0.0418, 0.4411, 0.5572], ["O", 0.0565, 0.303, 0.6599], ["Nb", 0.7678, 0.0094, 0.8841], ["O", 0.3772, 0.8758, 0.9848], ["O", 0.1446, 0.5535, 0.6337], ["O", 0.7414, 0.7008, 0.6977], ["O", 0.5846, 0.0574, 0.5786], ["Ca", 0.2333, 0.155, 0.6507], ["O", 0.226, 0.0284, 0.9551], ["O", 0.9953, 0.7896, 0.9551], ["O", 0.8158, 0.9555, 0.5419], ["O", 0.2975, 0.4497, 0.5418], ["O", 0.5953, 0.8004, 0.5771], ["Nb", 0.4374, 0.406, 0.5093], ["O", 0.7607, 0.0312, 0.8214], ["O", 0.3583, 0.0007, 0.6127], ["O", 0.1122, 0.6375, 0.4353], ["Ca", 0.3367, 0.5885, 0.5999], ["O", 0.1763, 0.587, 0.7225], ["O", 0.2237, 0.9045, 0.7679], ["O", 0.5022, 0.2551, 0.5232], ["O", 0.9455, 0.4887, 0.7046], ["O", 0.1453, 0.0672, 0.8738], ["Ca", 0.7855, 0.9062, 0.6807], ["O", 0.8041, 0.0103, 0.9493], ["O", 0.0812, 0.2923, 0.8436], ["O", 0.989, 0.9319, 0.4671], ["Nb", 0.7964, 0.5499, 0.6809], ["O", 0.9456, 0.9006, 0.732], ["O", 0.6918, 0.2156, 0.7416], ["O", 0.9436, 0.5078, 0.4692], ["O", 0.4449, 0.4672, 0.6417], ["Nb", 0.2357, 0.8162, 0.5195], ["O", 0.7872, 0.2147, 0.5597], ["O", 0.7367, 0.7751, 0.4684], ["Ca", 0.8676, 0.3744, 0.5176], ["O", 0.8776, 0.3783, 0.9894], ["O", 0.7522, 0.588, 0.8629], ["O", 0.4111, 0.4971, 0.8922], ["Nb", 0.108, 0.4536, 0.6786], ["O", 0.4551, 0.2734, 0.9536], ["O", 0.9253, 0.426, 0.9006], ["O", 0.2578, 0.2827, 0.4822], ["O", 0.215, 0.9806, 0.5275], ["Nb", 0.7993, 0.5604, 0.8101], ["Ca", 0.0061, 0.0402, 0.5274], ["Ca", 0.5973, 0.735, 0.7489], ["O", 0.8903, 0.1557, 0.8827], ["O", 0.5782, 0.9137, 0.6609], ["Ca", 0.3901, 0.0153, 0.9034], ["O", 0.2117, 0.2186, 0.578], ["O", 0.7676, 0.2646, 0.4703], ["O", 0.36, 0.0407, 0.8283], ["Ca", 0.6665, 0.1061, 0.5091], ["O", 0.0928, 0.7427, 0.5364], ["O", 0.5536, 0.2735, 0.8083], ["Nb", 0.1461, 0.5671, 0.8263], ["O", 0.3308, 0.8321, 0.8739], ["O", 0.9818, 0.5615, 0.8091], ["O", 0.1852, 0.1476, 0.7804], ["O", 0.974, 0.1577, 0.739], ["O", 0.4959, 0.6998, 0.9528], ["O", 0.2885, 0.7739, 0.4636], ["Nb", 0.3206, 0.5029, 0.7422], ["Ca", 0.9885, 0.6195, 0.5893], ["O", 0.1355, 0.5913, 0.882], ["Nb", 0.0854, 0.0279, 0.7465], ["Ca", 0.2563, 0.7858, 0.707], ["Nb", 0.3278, 0.8688, 0.8155], ["O", 0.3147, 0.4822, 0.9659], ["O", 0.8443, 0.8621, 0.8828], ["Ca", 0.2975, 0.6745, 0.9207], ["O", 0.5028, 0.9597, 0.4782], ["O", 0.0268, 0.2357, 0.513], ["Ca", 0.3782, 0.1006, 0.5516], ["O", 0.1606, 0.0032, 0.6951], ["O", 0.2188, 0.7085, 0.8112], ["Nb", 0.008, 0.2886, 0.9003], ["O", 0.4049, 0.6481, 0.7366], ["O", 0.826, 0.5431, 0.6262], ["O", 0.1435, 0.6315, 0.986], ["O", 0.7987, 0.3828, 0.7984], ["Nb", 0.473, 0.8766, 0.6197], ["O", 0.5352, 0.5312, 0.5253], ["O", 0.6013, 0.0072, 0.8895], ["O", 0.6514, 0.5479, 0.778], ["Nb", 0.1507, 0.325, 0.5382], ["Ca", 0.9074, 0.1962, 0.8076], ["Nb", 0.5159, 0.3495, 0.6721], ["Ca", 0.5476, 0.7393, 0.5053], ["Nb", 0.846, 0.9031, 0.7816], ["O", 0.1702, 0.3448, 0.9198], ["Ca", 0.0281, 0.9917, 0.9323], ["O", 0.9883, 0.99, 0.8019], ["O", 0.4258, 0.2131, 0.6689], ["O", 0.7538, 0.5628, 0.9552], ["Nb", 0.7717, 0.8194, 0.5732], ["O", 0.5964, 0.6211, 0.4353], ["O", 0.3434, 0.2443, 0.8732], ["Ca", 0.9332, 0.7287, 0.485], ["O", 0.1253, 0.1155, 0.4402], ["O", 0.6899, 0.4235, 0.6978], ["O", 0.7044, 0.9319, 0.7493], ["O", 0.8646, 0.8159, 0.6201], ["Ca", 0.5724, 0.061, 0.7913], ["O", 0.6434, 0.2933, 0.6328], ["O", 0.4782, 0.3977, 0.7335], ["O", 0.0069, 0.2023, 0.9564], ["Ca", 0.9127, 0.645, 0.9098], ["O", 0.6261, 0.1162, 0.4351], ["O", 0.2569, 0.3834, 0.7006], ["Nb", 0.7027, 0.1558, 0.6046]]}, "structure_after_r2scan": {"lattice_angstrom": [[10.88, 0.0, 0.0], [0.0, 10.88, 0.0], [0.0, 0.0, 32.099]], "sites_fractional": [["Si", 0.0237, 0.0096, 0.4271], ["Si", 0.2222, 0.2298, 0.4342], ["Si", 0.0135, 0.5228, 0.4256], ["Si", 0.2274, 0.7287, 0.4199], ["Si", 0.5186, 0.0114, 0.4273], ["Si", 0.7292, 0.2305, 0.4232], ["Si", 0.5127, 0.5165, 0.4138], ["Si", 0.7127, 0.7252, 0.4232], ["Si", 0.1231, 0.372, 0.3873], ["Si", 0.3706, 0.1275, 0.3888], ["Si", 0.1252, 0.8773, 0.3806], ["Si", 0.368, 0.6251, 0.3771], ["Si", 0.6297, 0.3723, 0.3788], ["Si", 0.8779, 0.1201, 0.385], ["Si", 0.6185, 0.8733, 0.3812], ["Si", 0.8706, 0.6259, 0.3827], ["Si", 0.9989, 0.2494, 0.3413], ["Si", 0.254, 0.0038, 0.3405], ["Si", 0.9968, 0.7507, 0.3393], ["Si", 0.2433, 0.4921, 0.3392], ["Si", 0.4947, 0.2466, 0.3404], ["Si", 0.7512, 0.9987, 0.3402], ["Si", 0.4969, 0.7515, 0.3375], ["Si", 0.7528, 0.5002, 0.3381], ["Si", 0.125, 0.125, 0.2966], ["Si", 0.375, 0.375, 0.2966], ["Si", 0.125, 0.625, 0.2966], ["Si", 0.375, 0.875, 0.2966], ["Si", 0.625, 0.125, 0.2966], ["Si", 0.875, 0.375, 0.2966], ["Si", 0.625, 0.625, 0.2966], ["Si", 0.875, 0.875, 0.2966], ["Si", 0.0, 0.0, 0.2542], ["Si", 0.25, 0.25, 0.2542], ["Si", 0.0, 0.5, 0.2542], ["Si", 0.25, 0.75, 0.2542], ["Si", 0.5, 0.0, 0.2542], ["Si", 0.75, 0.25, 0.2542], ["Si", 0.5, 0.5, 0.2542], ["Si", 0.75, 0.75, 0.2542], ["Si", 0.125, 0.375, 0.2118], ["Si", 0.375, 0.125, 0.2118], ["Si", 0.125, 0.875, 0.2118], ["Si", 0.375, 0.625, 0.2118], ["Si", 0.625, 0.375, 0.2118], ["Si", 0.875, 0.125, 0.2118], ["Si", 0.625, 0.875, 0.2118], ["Si", 0.875, 0.625, 0.2118], ["Si", 0.0, 0.25, 0.1695], ["Si", 0.25, 0.0, 0.1695], ["Si", 0.0, 0.75, 0.1695], ["Si", 0.25, 0.5, 0.1695], ["Si", 0.5, 0.25, 0.1695], ["Si", 0.75, 0.0, 0.1695], ["Si", 0.5, 0.75, 0.1695], ["Si", 0.75, 0.5, 0.1695], ["Si", 0.125, 0.125, 0.1271], ["Si", 0.375, 0.375, 0.1271], ["Si", 0.125, 0.625, 0.1271], ["Si", 0.375, 0.875, 0.1271], ["Si", 0.625, 0.125, 0.1271], ["Si", 0.875, 0.375, 0.1271], ["Si", 0.625, 0.625, 0.1271], ["Si", 0.875, 0.875, 0.1271], ["Si", 0.0007, 0.9986, 0.084], ["Si", 0.2527, 0.2468, 0.084], ["Si", 0.0038, 0.4967, 0.0852], ["Si", 0.2508, 0.7509, 0.0864], ["Si", 0.5068, 0.9938, 0.0832], ["Si", 0.7463, 0.2529, 0.0841], ["Si", 0.503, 0.4985, 0.0839], ["Si", 0.7537, 0.7494, 0.0822], ["Si", 0.1246, 0.3678, 0.0416], ["Si", 0.381, 0.1224, 0.0422], ["Si", 0.132, 0.8756, 0.0424], ["Si", 0.3788, 0.6301, 0.0449], ["Si", 0.6272, 0.3804, 0.038], ["Si", 0.8697, 0.1221, 0.0432], ["Si", 0.6319, 0.8706, 0.0359], ["Si", 0.8886, 0.6263, 0.0418], ["Si", 0.9726, 0.2635, 0.002], ["Si", 0.2772, 0.9789, 0.0002], ["Si", 0.0394, 0.7276, 0.9993], ["Si", 0.239, 0.5163, 0.0063], ["Si", 0.5223, 0.2255, 0.9991], ["Si", 0.7356, 0.0256, 0.995], ["Si", 0.4787, 0.7628, 0.9965], ["Si", 0.783, 0.4883, 0.9991], ["Ca", 0.879, 0.2304, 0.679], ["Ca", 0.6028, 0.5727, 0.911], ["O", 0.8672, 0.6673, 0.5454], ["O", 0.4367, 0.4432, 0.4499], ["O", 0.8203, 0.7118, 0.7938], ["O", 0.4852, 0.8203, 0.7982], ["O", 0.3799, 0.806, 0.5525], ["O", 0.4196, 0.7641, 0.6426], ["O", 0.6244, 0.1235, 0.9842], ["O", 0.282, 0.4392, 0.7898], ["Nb", 0.2257, 0.1495, 0.8383], ["Nb", 0.6502, 0.3326, 0.7643], ["O", 0.8558, 0.0548, 0.641], ["Nb", 0.3477, 0.35, 0.9183], ["O", 0.035, 0.4248, 0.5622], ["O", 0.0771, 0.3043, 0.6586], ["Nb", 0.7745, 0.9934, 0.8859], ["O", 0.3817, 0.8763, 0.984], ["O", 0.2115, 0.5416, 0.6234], ["O", 0.7334, 0.6887, 0.6963], ["O", 0.5787, 0.0304, 0.5678], ["Ca", 0.256, 0.1553, 0.653], ["O", 0.2285, 0.0229, 0.9554], ["O", 0.0005, 0.7786, 0.9539], ["O", 0.8223, 0.9147, 0.5682], ["O", 0.2842, 0.4519, 0.539], ["O", 0.6004, 0.7601, 0.5742], ["Nb", 0.425, 0.4112, 0.5078], ["O", 0.7765, 0.0102, 0.8226], ["O", 0.371, 0.0022, 0.613], ["O", 0.1149, 0.6376, 0.4364], ["Ca", 0.4226, 0.5815, 0.5975], ["O", 0.1963, 0.5701, 0.7151], ["O", 0.235, 0.8866, 0.7667], ["O", 0.4944, 0.2644, 0.5244], ["O", 0.9816, 0.5379, 0.6687], ["O", 0.1502, 0.0526, 0.8753], ["Ca", 0.8094, 0.8865, 0.6814], ["O", 0.8002, 0.9967, 0.95], ["O", 0.0876, 0.2745, 0.844], ["O", 0.9823, 0.9371, 0.4692], ["Nb", 0.8071, 0.5706, 0.6634], ["O", 0.9596, 0.8756, 0.733], ["O", 0.6958, 0.2279, 0.7217], ["O", 0.9533, 0.4997, 0.4705], ["O", 0.5066, 0.4334, 0.6375], ["Nb", 0.2428, 0.8333, 0.5193], ["O", 0.8015, 0.1557, 0.5545], ["O", 0.7456, 0.7746, 0.4692], ["Ca", 0.8704, 0.3665, 0.5183], ["O", 0.8771, 0.3733, 0.9891], ["O", 0.7608, 0.5618, 0.8625], ["O", 0.4206, 0.4838, 0.8935], ["Nb", 0.1447, 0.4584, 0.6678], ["O", 0.4596, 0.2637, 0.9536], ["O", 0.9355, 0.414, 0.9019], ["O", 0.2587, 0.2816, 0.4814], ["O", 0.2029, 0.9925, 0.5269], ["Nb", 0.8112, 0.5349, 0.8098], ["Ca", 0.9785, 0.0366, 0.5321], ["Ca", 0.6095, 0.7105, 0.7516], ["O", 0.8973, 0.1371, 0.8839], ["O", 0.6379, 0.9287, 0.6382], ["Ca", 0.3912, 0.9824, 0.9066], ["O", 0.2209, 0.2196, 0.58], ["O", 0.7591, 0.2729, 0.4701], ["O", 0.3613, 0.017, 0.8309], ["Ca", 0.6429, 0.1238, 0.5063], ["O", 0.1101, 0.746, 0.5368], ["O", 0.5787, 0.2348, 0.8013], ["Nb", 0.1609, 0.5375, 0.8214], ["O", 0.32, 0.8101, 0.8743], ["O", 0.9934, 0.534, 0.8067], ["O", 0.1842, 0.1282, 0.7817], ["O", 0.9756, 0.1352, 0.7358], ["O", 0.4956, 0.6991, 0.9512], ["O", 0.2901, 0.7802, 0.4638], ["Nb", 0.3461, 0.4809, 0.7361], ["Ca", 0.0341, 0.6146, 0.5882], ["O", 0.1608, 0.5525, 0.8771], ["Nb", 0.0911, 0.0106, 0.7447], ["Ca", 0.2771, 0.7754, 0.7042], ["Nb", 0.3277, 0.8442, 0.8156], ["O", 0.3134, 0.4706, 0.9652], ["O", 0.8447, 0.8438, 0.8842], ["Ca", 0.2982, 0.6523, 0.9208], ["O", 0.4997, 0.9657, 0.4753], ["O", 0.0293, 0.2275, 0.5142], ["Ca", 0.3771, 0.1014, 0.5502], ["O", 0.1757, 0.9921, 0.6948], ["O", 0.2255, 0.6849, 0.8077], ["Nb", 0.015, 0.2746, 0.9013], ["O", 0.4195, 0.6336, 0.7329], ["O", 0.753, 0.569, 0.6094], ["O", 0.1462, 0.623, 0.9854], ["O", 0.8132, 0.3566, 0.7945], ["Nb", 0.4918, 0.8837, 0.6095], ["O", 0.5124, 0.5409, 0.5283], ["O", 0.6044, 0.9934, 0.8837], ["O", 0.6625, 0.5229, 0.7785], ["Nb", 0.1501, 0.3186, 0.5402], ["Ca", 0.9225, 0.1743, 0.8078], ["Nb", 0.5712, 0.311, 0.6681], ["Ca", 0.5531, 0.7552, 0.5028], ["Nb", 0.8569, 0.8808, 0.7828], ["O", 0.176, 0.3219, 0.9214], ["Ca", 0.033, 0.9822, 0.9347], ["O", 0.9998, 0.9699, 0.8016], ["O", 0.455, 0.1959, 0.6695], ["O", 0.7535, 0.5557, 0.9555], ["Nb", 0.7787, 0.7524, 0.5839], ["O", 0.6007, 0.6235, 0.4359], ["O", 0.3484, 0.2405, 0.8701], ["Ca", 0.9436, 0.7269, 0.4846], ["O", 0.125, 0.1157, 0.44], ["O", 0.7447, 0.4218, 0.6831], ["O", 0.7172, 0.9112, 0.7508], ["O", 0.8828, 0.7451, 0.6312], ["Ca", 0.5726, 0.0241, 0.8083], ["O", 0.6822, 0.2226, 0.63], ["O", 0.5061, 0.3899, 0.7294], ["O", 0.0051, 0.1935, 0.9579], ["Ca", 0.9094, 0.6314, 0.9118], ["O", 0.6252, 0.1205, 0.4327], ["O", 0.2861, 0.3707, 0.6932], ["Nb", 0.7305, 0.076, 0.6005]]}, "definitions": "The barrier for holes is the channel's valence edge less the insulator's, and that for electrons is the insulator's conduction edge less the channel's. By our own rule, the glass's valence edge passes over one filled level for every 20 anions, which in oxides usually puts it 0.2 to 0.7 eV under the highest, and with nitrogen can put it further. Its conduction edge passes over up to as many empty levels that are spread over fewer than ten atoms.", "run_times": ["r²SCAN and HSE06 on the channel's crystal in our DFT code (8 atoms): 26 s on 16 vCPUs (Intel Xeon).", "melt, quench and vibrations of the glass with PET-MAD, 6 runs (99 atoms): 1,328 to 2,521 s each on 4 vCPUs (AMD EPYC, Intel Xeon).", "r²SCAN relaxation of the glass in our DFT code, 6 runs (99 atoms): 115 to 807 s each on 16 vCPUs (AMD EPYC, Intel Xeon).", "levels of the glass in our DFT code, once with HSE06 and twice with dielectric-dependent PBE0, 6 runs (99 atoms): 326 to 483 s each on 16 vCPUs (AMD EPYC, Intel Xeon).", "melt and quench of the insulator on the channel with PET-MAD, 10 runs (214 atoms): 561 to 1,472 s each on 16 vCPUs (AMD EPYC, Intel Xeon).", "r²SCAN relaxation of the stack in our DFT code, 10 runs (214 atoms): 113 to 290 s each on 16 vCPUs (AMD EPYC, Intel Xeon)."]}